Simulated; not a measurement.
{"formula": "Sr2RhAg", "space_group": "P2_1/m", "property": "Bader charges", "method": {"name": "r²SCAN, with Bader's analysis of the density", "program": "our DFT code", "known_error": "In our tests on over 100 crystals, our DFT code's and VASP's mean charges of an element differed by 0.01 e in the median, and by about 0.3 e at most, in perchlorates, where our DFT code's match a calculation with all the electrons."}, "notes": ["A Bader charge is not an oxidation state: in a salt it's usually smaller, and in an alloy it also counts how the atoms share the space.", "Our own script averages the atoms' charges, and gives any maximum of the density on a bond between two like atoms of a non-metal or metalloid to those atoms.", "Electrons between the atoms, as in an electride, count as an atom's unless the density has a maximum there."], "structure": {"cell": {"a": 6.181, "b": 4.478, "c": 8.652, "beta": 110.61}, "sites": [["Sr", "2e", 0.192, 0.25, 0.4211], ["Sr", "2e", 0.7252, 0.25, 0.9392], ["Rh", "2e", 0.1537, 0.25, 0.7814], ["Ag", "2e", 0.6396, 0.25, 0.2831]], "relaxed_in": "r²SCAN", "starting_structure": "a calculated one from the Alexandria database"}, "values": {"mean_charges_e": {"Sr": 1.27, "Rh": -1.56, "Ag": -0.97}, "mean_basin_volumes_Å3": {"Sr": 21.6, "Rh": 35.9, "Ag": 33.1}}, "ground_state": {"method": "r²SCAN", "program": "our DFT code", "energy_above_hull_meV_per_atom": 28, "magnetic_order": "none"}, "run_times": {"this_property": ["Our DFT code, r²SCAN single point with Bader charges (8 atoms, 378 k-points): 11 s on 16 vCPUs (AMD EPYC)."]}}